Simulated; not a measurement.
{"formula": "C12H34Cl2N4O2P2Pt", "space_group": "P-1", "property": "effective masses", "method": {"name": "r²SCAN+rVV10 without spin–orbit coupling or phonons, as the bare bands' conductivity masses, averaged over each edge's carriers at 300 K", "program": "The DFT code and BoltzTraP2 26.3.1"}, "notes": ["A carrier's mass is the harmonic mean over directions.", "The distance to the next band is the least at one k-point, among the states within 0.1 eV of the edge.", "A density-of-states mass gives the effective density of states at 300 K, and can lie under the conductivity mass where a band isn't parabolic.", "Spin–orbit coupling on its heavy atoms can change the masses markedly.", "Values are capped at 50 mₑ. A heavier mass is only rough, and the interpolation's noise can make it far too light.", "Coordinates of k are in the reciprocal axes of the conventional cell.", "The remaining notes are on the crystal's structure and ground state.", "In a crystal of molecules, the gap in r²SCAN+rVV10 was typically 35 to 45% narrower than by G₀W₀ in our tests."], "caution": "Some of these results are doubtful; see the notes after them.", "values": {"electron_mass_mₑ": 2.9, "electron_masses_by_direction_mₑ": {"at 5° from [101]": 1.5, "at 16° from [1−1−1]": 3.7, "at 2° from [110]": 13}, "electron_density_of_states_mass_mₑ": 4.3, "effective_density_of_conduction_states_at_300_K_per_cm3": 2.2e+20, "conduction_bottom_at": "near k = (−0.16, 0.22, 0.17)", "distance_to_the_next_conduction_band_eV": 0.43, "hole_mass_mₑ": 27, "hole_masses_by_direction_mₑ": {"at 11° from a": 13, "at 15° from b": 44, "at 15° from the normal to the ab plane": "over 50"}, "hole_density_of_states_mass_mₑ": 13, "effective_density_of_valence_states_at_300_K_per_cm3": 1.2e+21, "valence_top_at": "zone-boundary point k = (0.5, 0, −0.5)", "distance_to_the_next_valence_band_eV": 0.0}, "structure": {"cell": {"a": 8.007, "b": 8.379, "c": 9.493, "alpha": 109.66, "beta": 107.46, "gamma": 105.07}, "sites": [["N", "2i", 0.3373, 0.3624, 0.1969], ["N", "2i", 0.3975, 0.1603, 0.0283], ["H", "2i", 0.0142, 0.2434, 0.652], ["H", "2i", -0.0053, 0.3643, 0.3373], ["H", "2i", 0.1639, 0.1363, 0.7245], ["H", "2i", 0.1333, 0.5729, 0.4348], ["H", "2i", 0.1666, 0.6627, 0.0646], ["H", "2i", 0.1697, 0.3439, 0.8669], ["H", "2i", 0.1866, 0.2064, 0.4431], ["H", "2i", 0.2833, 0.7475, 0.2832], ["H", "2i", 0.2634, 0.4082, 0.2616], ["H", "2i", 0.295, 0.0648, 0.5047], ["H", "2i", 0.3034, 0.683, 0.8666], ["H", "2i", 0.3791, 0.8712, 0.1852], ["H", "2i", 0.3601, 0.0486, 0.9205], ["H", "2i", 0.3921, 0.1939, 0.4105], ["H", "2i", 0.3692, 0.5297, 0.6437], ["H", "2i", 0.4312, 0.3997, 0.7497], ["H", "2i", 0.4477, 0.6172, 1.0008], ["Pt", "1a", 0, 0, 0], ["C", "2i", 0.0792, 0.2145, 0.7543], ["C", "2i", 0.2479, 0.7869, 0.1828], ["C", "2i", 0.2667, 0.1884, 0.0821], ["C", "2i", 0.2611, 0.117, 0.4132], ["C", "2i", 0.4373, 0.6661, 0.9061], ["C", "2i", 0.4609, 0.5389, 0.7605], ["P", "2i", 0.1066, 0.9222, 0.2123], ["O", "2i", 0.0921, 0.46, 0.3343], ["Cl", "2i", 0.2352, 0.8341, 0.6494]], "relaxed_in": "r²SCAN+rVV10", "starting_structure": "a measured one from the Crystallography Open Database"}, "ground_state": {"method": "r²SCAN+rVV10", "program": "dft", "energy_above_hull_meV_per_atom": 125, "magnetic_order": "none"}, "notes_on_the_results": {"notes": ["Holes, whose edge lies at the zone-boundary point k = (0.5, 0, −0.5): 12.6 mₑ at 11° from a, 44.1 at 15° from b and 110 at 15° from the normal to the ab plane, with a harmonic mean of 26.9. Their density-of-states mass, with all bands and valleys, is 12.9 mₑ. At the edge's own wavevector, the next band lies 0.12 eV lower. Among the states within 0.1 eV of the edge, that vertical distance falls to zero.", "The remaining notes are on the crystal's structure and ground state.", "Its volume ends 5% smaller than in the measured structure from which it began. The calculation leaves out thermal and zero-point expansion."], "on_the_method": {"known_error": "We have no test on crystals of molecules or on bands as narrow as its holes', whose masses depend strongly on the functional, and whose real carriers often hop as small polarons."}}, "run_times": {"this_property": ["r²SCAN+rVV10 single point with band energies, 6 runs (57 atoms, 3×3×3 k-mesh): from 11 s (bands at 51 k-points) to 81 s (bands at 320 k-points) on 16 vCPUs, summing to 3.8 min.", "BoltzTraP2, band interpolation and Boltzmann transport (57 atoms, 5 bands, 560 irreducible k-points): 7 s on 4 vCPUs (AMD EPYC).", "Together these used 62 vCPU-minutes."]}}